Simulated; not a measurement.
{"formula": "Ag3VSe3S", "space_group": "R3m", "property": "point defect", "of": {"defect": "F on Se's site"}, "method": {"name": "r²SCAN+rVV10 supercell at one k-point, searched from several starting structures in PBEsol, corrected for its size, and set against HSE06's band edges", "program": "VASP 6.6.1, with our DFT code for the band edges and the permittivity, and pydefect 0.10.1 for the correction"}, "notes": ["Charges from +1 to −1 were calculated, in a supercell of 48 atoms whose images lie 10.3 Å apart. There, at one mean-value k-point, away from Γ, VASP relaxed eleven defect structures with PBEsol, and then, with r²SCAN+rVV10, the best at each charge that the defect held. A relaxation stops, often at its first step in the second functional, once it is predicted to gain under 4 meV more in the first or 8 meV in the second, and that gain is counted. One that runs out of steps may have up to 50 meV left. The size correction (after Kumagai and Oba) uses a static permittivity of 6.5 to 6.9 by axis.", "The remaining notes are on the crystal's structure and ground state.", "r²SCAN+rVV10 puts Cu's and Ag's filled d levels too high, so such a compound's gap is typically 0.6 to 1.1 eV too narrow, and can close."], "caution": "Some of these results are doubtful; see the notes after them.", "structure": {"cell": {"a": 8.378, "c": 10.852}, "sites": [["Ag", "9b", 0.1674, 0.8326, 0], ["V", "3a", 0, 0, 0.1655], ["Se", "9b", 0.1562, 0.8438, 0.2374], ["S", "3a", 0, 0, 0.9614]], "relaxed_in": "r²SCAN+rVV10", "starting_structure": "a calculated one from the Open Quantum Materials Database"}, "values": {"host_band_gap_eV": 1.55, "stable_charges": [1, 0], "transition_levels": [{"charges": "+1/0", "above_valence_band_eV": 0.11, "below_conduction_band_eV": 1.44}], "formation_energy_with_fermi_level_at_valence_band_top_eV": {"+1": 1.47, "0": 1.58, "-1": 3.14}, "formation_energy_with_fermi_level_in_mid_gap_eV": 1.58, "growth_for_these_energies": {"favours_the_defect": "most", "chemical_potentials_from_elements_at_0_K_eV": {"F": -3.58, "Se": -0.05}, "in_equilibrium_with": ["the phases into which the crystal would decompose, in its place", "solid AgSe₂ (structure by analogy)", "solid Ag₂Se from the Materials Project", "solid V₅Se₈ from the Materials Project", "solid VF₃ from the Materials Project"]}, "unpaired_electrons": {"+1": 0, "0": 1}}, "ground_state": {"method": "r²SCAN+rVV10", "program": "our DFT code", "energy_above_hull_meV_per_atom": 92, "magnetic_order": "none"}, "notes_on_the_results": {"notes": ["Aligned by the mean electrostatic potential, HSE06's valence-band top lies 0.30 eV below r²SCAN+rVV10's, and its conduction-band bottom 0.49 eV above r²SCAN+rVV10's, whose gap is 0.75 eV with the supercell's settings. Unless it is said below, a deep level stays put while those edges move, so its depth changes by that edge's shift.", "No negative state was found to be stable in the gap (though the crossing (0/−1) lies only 0.01 eV inside the conduction band).", "At a charge of +1, it has 1 V at 1.77 Å, where Se had 1 V at 2.40 Å and 3 Ag at 2.57 Å (of which 3 Ag are now 2.95 to 3.13 Å away), and lies 0.9 Å off the site. At a charge of 0, with one unpaired electron and 83% of the atoms' spin on one V, it has 1 V at 1.79 Å, where Se had 1 V at 2.40 Å and 3 Ag at 2.57 Å (of which 3 Ag are now 3.03 to 3.19 Å away), and lies 0.8 Å off the site, and 3 Ag atoms have moved 0.7 to 0.8 Å away from the defect's site.", "At a charge of −1 it or the atoms near it can rearrange, but the best such structure that was found misses being stable by 0.01 eV where it comes nearest: it has 3 Ag at 2.30 to 2.36 Å, where Se had 1 V at 2.40 Å and 3 Ag at 2.57 Å (of which 1 V is now 3.70 Å away), and lies 1.0 Å off the site, and 3 Ag atoms have moved 0.7 to 0.8 Å towards the defect's site.", "These energies put the crystal 92 meV per atom above its competing phases of other formulas, so it is taken as level with them, which narrows the chemical potentials' range or fixes them.", "F₂ is taken as no richer than at 1000 K and 1 bar, and all else is at 0 K. No growth is in equilibrium with so unstable a crystal. Its own atoms' chemical potentials are on average 0.09 eV higher than those that are used, and one element's may be many times that, which would shift the formation energies, but not the levels.", "The level (+1/0) lies inside r²SCAN's own valence band, and would leave the gap if it moved with that edge to HSE06's. The level (+1/0) lies so near the valence-band top that the charge +1 may not be stable. Only the nearest neighbours are listed, so longer bonds may be left out."], "on_the_method": {"known_error": "Twenty donors' levels were 0.15 eV from measured ones on average, but the seven deeper than 0.1 eV were 0.4 off and the worst 1.4; formation energies were 0.5 eV off for Schottky and Frenkel pairs, nearly all in halides, and a like calculation of neutral oxygen vacancies was 0.8 eV off."}}, "run_times": {"this_property": ["Our DFT code, r²SCAN single point, 2 runs (8 atoms): 10 s (54 k-points) and 15 s (196 k-points) on 4 vCPUs (AMD EPYC).", "Our DFT code, r²SCAN single point with band energies, 3 runs (8 atoms, 108 k-points): from 9 s (bands at 8 k-points) to 44 s (bands at 26 k-points) on 4 vCPUs, summing to 85 s.", "Our DFT code, HSE06 single point with band energies (8 atoms, 80 k-points, bands at 3 k-points): 2.4 min on 16 vCPUs (Intel Xeon).", "Our DFT code, r²SCAN single point with band energies (8 atoms, 108 k-points, bands at 4 k-points): 11 s on 4 vCPUs (Intel Xeon).", "Our DFT code, r²SCAN DFPT Γ-point phonons, permittivity and Born charges with their ground state (8 atoms, 108 k-points, further k-points of its own for the field's response): 53 s on 16 vCPUs (Intel Xeon).", "pydefect, finite-size charge corrections, 10 runs: 2 to 3 s each on 4 vCPUs (AMD EPYC), summing to 22 s.", "Its runs, timed or not, include those on the perfect crystal, and any on an element, but not those behind its hull of competing phases."]}}